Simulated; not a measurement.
{"formula": "C10H14N8NiO2", "space_group": "C2/m", "property": "relaxed structure and formation energy", "method": {"name": "r²SCAN+rVV10", "program": "dft", "known_error": "On molecular and organic crystals with hydrogen in our tests, none with a Hubbard U, it put 14 formation energies 0.1 eV per atom below their measured enthalpies, and made volumes 5% too small, on average. Its competing phases and elements may have used any of our builds. Put on one zero, their energies agreed within 0.13 meV per atom in nine of ten, but about one magnetic run in fifty ended in another state."}, "notes": ["The hull is built from a list of measured and predicted phases of these elements, in the same method. Most of those were relaxed by a learned potential and then loosely by DFT, which in a few left the potential's cell as it was.", "In our tests the cohesive energies of 22 transition metals missed by 0.4 eV per atom on average, and a compound carries its elements' errors in proportion.", "The formation energy leaves out zero-point energy, which matters with so much hydrogen.", "An organic compound can lie far above the hull and still keep, since its bonds change only over high barriers.", "The groups are judged by their atoms' distances, and leave out bonds to metals.", "A label such as C1 counts that element's sites, in the structure's order.", "The formation energy is relative to ferromagnetic fcc Ni, graphite, O₂ molecules, N₂ molecules and H₂ molecules.", "Without a U, the gap in r²SCAN+rVV10 of a compound with moments on an open d shell can be several times too narrow.", "r²SCAN+rVV10 can choose the wrong magnetic order, or give one to a crystal that really has none."], "caution": "Some of these results are doubtful; see the notes after them.", "values": {"formation_energy_eV_per_atom": -0.129, "energy_above_hull_meV_per_atom": 225, "cohesive_energy_eV_per_atom": 4.66, "band_gap_eV": 3.01, "gap_is_direct": false, "least_direct_gap_eV": 3.18, "density_g_per_cm3": 1.6, "volume_Å3_per_atom": 9.98, "magnetic_order": "ferromagnetic", "kind_of_order_is_decided_in_this_method": false, "net_moment_μB_per_formula_unit": 2.0, "covalent_groups_of_non_metals_per_formula_unit": {"C3H7NO": 2, "C2N3": 2}, "dimensions_of_bonding": 1, "is_polar": false, "nearest_neighbours_Å": {"C–H": 1.09, "C–N": 1.17, "C–O": 1.25, "Ni–N": 2.04}, "neighbours": {"Ni": "4 N at 2.04 Å and 2 O at 2.07 Å [NiN₄O₂ octahedron]", "C1": "1 H at 1.10 Å, 1 O at 1.25 Å and 1 N at 1.33 Å (O–C–N 124°)", "C2 and C3": "3 H at 1.09 Å and 1 N at 1.45 Å", "C4": "2 N at 1.17 and 1.29 Å (175° apart)", "O": "1 C at 1.25 Å and 1 Ni at 2.07 Å (C–O–Ni 118°)", "N1": "3 C (1 at 1.33 and 2 at 1.45 Å)", "N2": "2 C at 1.29 Å (121° apart)", "N3": "1 C at 1.17 Å and 1 Ni at 2.04 Å (C–N–Ni 148°)", "H1, H2, H3, H4 and H5": "1 C at 1.09 to 1.10 Å"}, "lowest_mixture_of_other_formulas": [{"formula": "C3H6N6", "space_group": "P2_1/c", "share_of_atoms": 0.357, "formation_energy_eV_per_atom": -0.23}, {"formula": "NH4CH2O2N", "space_group": "Ibam", "share_of_atoms": 0.314, "formation_energy_eV_per_atom": -0.731, "structure_is_from": "the Materials Project"}, {"formula": "C", "share_of_atoms": 0.186}, {"formula": "NH3", "space_group": "P2_13", "share_of_atoms": 0.114, "formation_energy_eV_per_atom": -0.365, "structure_is_from": "the Materials Project"}, {"formula": "Ni", "share_of_atoms": 0.029}], "energy_above_that_mixture_meV_per_atom": 225}, "measured": ["Measured at 193 K: a = 13.387 Å, b = 7.317 Å, c = 8.060 Å and β = 112.50° (Acta Crystallographica E, 2005; COD 2207020). The relaxed volume is 4.2% smaller. In the measured cell, the relaxed fractional coordinates put every atom but H within 0.10 Å of its measured place, and every H within 0.24 Å. A measured place of H is often rough, above all where it was found with X-rays, which hardly see H and put it too near the atom that it is bonded to.", "Measured: volume 10.42 Å³/atom (193 K, diffraction)."], "structure": {"cell": {"a": 12.975, "b": 7.304, "c": 7.962, "beta": 112.14}, "sites": [["Ni", "2a", 0, 0, 0], ["C", "4i", 0.18, 0, 0.3473], ["C", "4i", 0.1868, 0, 0.6568], ["C", "4i", 0.3601, 0, 0.5952], ["C", "8j", 0.1151, 0.3456, 0.9289], ["O", "4i", 0.0763, 0, 0.2797], ["N", "4i", 0.2392, 0, 0.5246], ["N", "4i", 0.3705, 0, 0.1388], ["N", "8j", 0.105, 0.1998, 0.9808], ["H", "4i", 0.0969, 0, 0.5883], ["H", "4i", 0.2295, 0, 0.2621], ["H", "4i", 0.3886, 0, 0.4829], ["H", "8j", 0.108, 0.3783, 0.3213], ["H", "8j", 0.2128, 0.1211, 0.743]], "relaxed_in": "r²SCAN+rVV10", "before_relaxation": {"source": "a measured one from the Crystallography Open Database", "space_group": "C2/m", "cell": {"a": 13.387, "b": 7.317, "c": 8.06, "beta": 112.5}, "sites": [["Ni", "2a", 0, 0, 0], ["C", "4i", 0.1813, 0, 0.3455], ["C", "4i", 0.1836, 0, 0.646], ["C", "4i", 0.3551, 0, 0.5956], ["C", "8j", 0.1139, 0.3464, 0.922], ["O", "4i", 0.0808, 0, 0.2759], ["N", "4i", 0.2372, 0, 0.5204], ["N", "4i", 0.3666, 0, 0.1429], ["N", "8j", 0.0994, 0.2041, 0.9706], ["H", "4i", 0.1084, 0, 0.589], ["H", "4i", 0.2242, 0, 0.274], ["H", "4i", 0.382, 0, 0.504], ["H", "8j", 0.1157, 0.3972, 0.3316], ["H", "8j", 0.206, 0.1031, 0.717]]}}, "notes_on_the_results": {"notes": ["DFT reaches this structure both by itself and after a learned potential has taken the relaxation's first steps. No distortion of lower symmetry was looked for, except any that an order of spins or orbitals brings, so the crystal may be unstable against one.", "Another state ties with parallel spins, which are shown by convention.", "The strongest bonds, judged by their lengths, form chains, and the shortest contact between those is H–H at 2.37 Å. Between atoms other than H it is C–N at 3.34 Å.", "No other structure of this formula was found to lie lower.", "The magnetic order is undecided, since the lowest states are too close to rank with confidence. The spins lie 7.3 Å or more apart and hardly couple, so they would be paramagnetic at all but the lowest temperatures.", "The gap depends on the order: in r²SCAN+rVV10 and on the same k-points, another state, with opposed spins and no net moment, has a gap that is 0.26 eV wider.", "The band gap runs from the top of the valence bands at the zone-boundary point k = (0.5, 0.5, −0.5) in the majority spin to the bottom of the conduction bands at the zone-boundary point k = (1, 0, 0) in the other. The least direct gap within one spin lies at the zone-boundary point k = (0, 0, 0.5). Here k is in the reciprocal axes of the conventional cell."]}, "run_times": {"relaxation_and_ground_state": ["The learned potential PET-OMat, first guess at the structure, which DFT may not use (35 atoms): 24 s on 4 vCPUs (AMD EPYC).", "r²SCAN+rVV10 single point, 14 runs: from 6 s (35 atoms, 30 k-points, light settings) to 20 s (35 atoms, 144 k-points, spin-polarised) on 16 vCPUs (AMD EPYC), summing to 2.5 min.", "r²SCAN+rVV10 relaxation, 6 runs (spin-polarised): from 11 s (35 atoms, 30 k-points, 2 steps) to 51 s (70 atoms, 72 k-points, 2 steps) on 16 vCPUs (AMD EPYC), summing to 2.6 min.", "r²SCAN+rVV10 single point with band energies, 2 runs (35 atoms, 144 k-points, spin-polarised): 19 s (bands at 23 k-points) and 27 s (bands at 77 k-points) on 16 vCPUs (AMD EPYC).", "Together these used 96 vCPU-minutes."]}}